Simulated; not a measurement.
{"formula": "CaPt2Ga", "space_group": "R-3m", "property": "electric field gradients and quadrupole couplings", "method": {"name": "r²SCAN", "program": "dft", "known_error": "These runs use's own PAW data, which differ from the ground state's."}, "notes": ["The gradients are for atoms at rest. Vzz is the tensor's principal value of largest size. A coupling is the size of eQVzz/h, for the isotope's tabulated quadrupole moment Q (Stone, IAEA, INDC(NDS)-0833, 2021). A site's number counts its element's sites in the structure's order.", "Spin–orbit coupling is left out, which can move the gradients at and beside Pt. In our tests it moved some heavy elements' by next to nothing, and Bi's in Bi₂Se₃ by over half.", "We haven't compared a gradient at Pt with measurement, so the known error doesn't cover it."], "caution": "Some of these results are doubtful; see the notes after them.", "values": {"sites": {"Ca1": {"Vzz_1e21_V_per_m2": 1.51, "asymmetry": 0.0, "isotope": "43Ca", "quadrupole_coupling_size_MHz": 1.49, "highest_NQR_line_MHz": 0.32}, "Ca2": {"Vzz_1e21_V_per_m2": null}, "Pt": {"Vzz_1e21_V_per_m2": -19.4, "asymmetry": 0.55, "Vzz_axis": "at right angles to c"}, "Ga1": {"Vzz_1e21_V_per_m2": -5.21, "asymmetry": 0.0, "isotope": "69Ga", "quadrupole_coupling_size_MHz": 21.6, "highest_NQR_line_MHz": 10.8}, "Ga2": {"Vzz_1e21_V_per_m2": -8.04, "asymmetry": 0.0, "isotope": "69Ga", "quadrupole_coupling_size_MHz": 33.2, "highest_NQR_line_MHz": 16.6}}}, "structure": {"cell": {"a": 5.578, "c": 24.171}, "sites": [["Ca", "3a", 0, 0, 0], ["Ca", "6c", 0, 0, 0.1397], ["Pt", "18h", 0.1655, 0.8345, 0.2515], ["Ga", "3b", 0, 0, 0.5], ["Ga", "6c", 0, 0, 0.3334]], "relaxed_in": "r²SCAN", "starting_structure": "a guess, made by putting other elements into another crystal's structure, and relaxing or resizing it with learned potentials"}, "ground_state": {"method": "r²SCAN", "program": "dft", "energy_above_hull_meV_per_atom": 0, "magnetic_order": "none"}, "notes_on_the_results": {"notes": ["In 10²¹ V/m², Vzz comes out as +0.08 (asymmetry 0.00) at Ca2. That isn't given as a value, since it changes much with the k-points.", "At Pt, a coarser mesh of k-points changes the gradient by 6%.", "By Löwdin's projections in the DFT code, Pt's d orbitals hold 9.04 electrons, and dxy + dx²−y² − (dxz + dyz)/2 − dz² is +0.13, with z along the axis of Vzz. These counts move charge from anions to cations, so they compare only between sites with like neighbours, and to about 0.03 electron. A positive imbalance makes Vzz more positive, but uneven p orbitals, which aren't counted, often outweigh it.", "The gradient at Pt is what is left of large parts that cancel.", "At Ca1, Ga1 and Ga2, a coarser mesh of k-points may change the gradient by up to a quarter, or by 0.04 × 10²¹ V/m² where it is small."]}, "run_times": {"this_property": ["r²SCAN single point with electric field gradients (12 atoms, 1,323 k-points): 2.5 min on 4 vCPUs (Intel Xeon).", "r²SCAN single point with electric field gradients on a coarser k-mesh as a check (12 atoms, 450 k-points): 18 s on 4 vCPUs (Intel Xeon).", "r²SCAN single point (12 atoms, 450 k-points): 33 s on 4 vCPUs (AMD EPYC).", "Together these used 13 vCPU-minutes."]}}